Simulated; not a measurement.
{"formula": "TiV", "space_group": "P4/nmm", "property": "plasma frequency and Fermi velocity", "method": {"name": "r²SCAN", "program": "The DFT code and BoltzTraP2 26.3.1", "known_error": "In our tests on 28 metals, its plasma frequencies missed the measured ones by 13% in the median and were mostly too high, most of all in the magnets Fe and FeSn, at 1.7 and 2.6 times the measured."}, "notes": ["BoltzTraP2 interpolated the bands from 1815 irreducible k-points. The sums over the Fermi surface are at 300 K, without spin–orbit coupling, averaged over magnetic domains. The plasma frequency is Drude's, unscreened. All electrons are taken to have one mean free path λ, which isn't calculated. Correlations that make electrons heavier are left out.", "These are the figures of the magnetic order that is given, and can change much with that order.", "The remaining notes are on the crystal's structure and ground state.", "r²SCAN can give a metal moments that are too large, or that the real one lacks, and can choose the wrong order.", "r²SCAN's large moments on V made several metals' volumes over 5% too large in our tests."], "caution": "The crystal's structure or ground state is in some doubt; see the notes after the results.", "values": {"plasma_frequency_eV": 3.82, "rms_fermi_velocity_1e5_m_per_s": 2.43, "resistivity_times_mean_free_path_1e-16_ohm_m2": 9.28, "lowest_plasma_frequency_eV": 3.71, "highest_plasma_frequency_eV": 3.86, "resistivity_times_mean_free_path_along_best_axis_1e-16_ohm_m2": 8.75, "resistivity_times_mean_free_path_along_worst_axis_1e-16_ohm_m2": 10.6}, "structure": {"origin_choice": 2, "cell": {"a": 3.121, "c": 6.507}, "sites": [["Ti", "2c", 0.25, 0.25, 0.1399], ["V", "2c", 0.25, 0.25, 0.6137]], "relaxed_in": "r²SCAN", "starting_structure": "a calculated one from the Alexandria database"}, "ground_state": {"method": "r²SCAN", "program": "dft", "energy_above_hull_meV_per_atom": 44, "magnetic_order": "antiferromagnetic"}, "notes_on_the_results": {"notes": ["The plasma frequency is 3.86 eV in the ab plane and 3.71 along c, with a root mean square of 3.82. On their own k-mesh, these sums have 1.50 states per eV and atom at the Fermi level.", "The resistivity times λ is 8.75 × 10⁻¹⁶ Ω m² in the ab plane and 10.6 along c, with a harmonic mean of 9.28.", "The remaining notes are on the crystal's structure and ground state.", "In its magnetic order, a distortion strains the crystal by up to 1.9%, which is averaged out in the structure that is given."]}, "run_times": {"this_property": ["r²SCAN single point with band energies, 9 runs (8 atoms, 2,048 k-points, spin-polarised): from 32 s (bands at 288 k-points) to 47 s (bands at 605 k-points) on 16 vCPUs (AMD EPYC), summing to 6.1 min.", "BoltzTraP2, band interpolation and Boltzmann transport, 4 runs (8 atoms): from 6 s (22 bands, 108 irreducible k-points) to 26 s (24 bands, 1,815 irreducible k-points) on 4 vCPUs (AMD EPYC), summing to 52 s.", "Together these used 1.7 vCPU-hours."]}}